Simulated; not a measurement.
{"formula": "KY2MnO5", "space_group": "Immm", "property": "magnetocrystalline anisotropy and orbital moments", "method": {"name": "r²SCAN with spin–orbit coupling, in the projected form, by second variation", "program": "dft", "known_error": "Our tests hardly cover such a crystal, and so don't give its error. r²SCAN has no unique form for spins that can tilt. On 60 random magnets with small cells, in the DFT code but with older PAW data and coarser k-meshes, the spin–orbit part in its multicollinear form, which we trust less, differed from the projected form's by a median of 21%, and had the other sign for 6. In the projected form, second variation came within 10% of self-consistent runs for 56 of the 58 of those that had both."}, "notes": ["The anisotropy is for 0 K, and includes the dipolar energy. We haven't tested the orbital moments against measurements.", "An element's sites are numbered as they come in the structure.", "The remaining notes are on the crystal's structure and ground state.", "In our tests on oxides, the gap in r²SCAN with a U missed measured ones by 0.5 eV on average, and was about as often too wide as too narrow.", "r²SCAN+U can choose the wrong magnetic order, or give one to a crystal that really has none."], "caution": "Some of these results are doubtful; see the notes after them.", "values": {"anisotropy_constant_MJ_per_m3": 0.18, "anisotropy_energy_meV_per_magnetic_atom": 0.13, "easy_axis": "b", "hard_axis": "a", "direction_is_clear_of_the_known_error": null, "orbital_moments_μB": {"spins along b": {"Mn": -0.018}, "spins along c": {"Mn": -0.014}}}, "structure": {"cell": {"a": 3.678, "b": 5.832, "c": 11.294}, "sites": [["K", "2a", 0, 0, 0], ["Y", "4j", 0.5, 0, 0.2871], ["Mn", "2c", 0.5, 0.5, 0], ["O", "2d", 0.5, 0, 0.5], ["O", "8l", 0, 0.2276, 0.351]], "relaxed_in": "r²SCAN+U (U = 1.7 eV on Mn)", "starting_structure": "a calculated one, made by putting other elements into a structure from the Materials Project or the Crystallography Open Database and relaxing it with the learned potential PET-OMat"}, "ground_state": {"method": "r²SCAN+U", "program": "dft", "energy_above_hull_meV_per_atom": 32, "magnetic_order": "antiferromagnetic"}, "notes_on_the_results": {"notes": ["In the calculated order, spins are opposed in all of the Mn–Mn pairs at 3.68 Å. The real crystal's pattern can be another.", "These values may be far off, even in sign, since it is an insulator whose Mn has 4 of one spin's d orbitals, and none of the other's, over 80% full.", "Spin–orbit coupling is added to the collinear state by second variation. In r²SCAN the spin moments within atomic spheres are Mn ±3.11, O2 ±0.04 μB. This calculation leaves out the U, so its moments and gap differ from the ground state's. Without spin–orbit coupling, and on a rough k-mesh, the gap is about 0.5 eV.", "The easiest direction comes out as b. Spins along c cost 0.135 meV per magnetic atom more, and along a, the hardest, 0.865. The barrier between the first two is K = 0.178 MJ/m³. In our tests on insulators semilocal functionals have missed by as much as this K, so which direction is easiest is in some doubt. The order has less symmetry than the crystal, and this is for the domain whose spins are reversed by the shortest step along [1 −1 1] and kept by that along [111].", "In meV per magnetic atom, the energy along c less that along b is made of +0.141 from spin–orbit coupling in second variation and −0.007 from the dipolar fields between the atoms (without a sample's shape). Half the change in each element's spin–orbit energy is K +0.000, Y +0.005, Mn +0.141, O −0.005. That splits what two elements cause together equally between them, and would add up to the first part if second order were exact.", "Orbital moments are means over a site's atoms, projected on orthogonalised (Löwdin) atomic orbitals, in second variation, and positive where parallel to the atom's spin.", "The dipolar part is summed over the spin density of the run without spin–orbit coupling. It leaves out each atom's field on itself, taking an atom to be all the points that lie nearest to it. With touching spheres as the atoms, it would be +0.005 meV per magnetic atom, in place of −0.007.", "In its projected form, r²SCAN sees the spin density only along the direction that is being tested, so a tilt of the spins away from that direction has no exchange field.", "The finest k-mesh has 512 points, with a smearing of 0.05 eV. The directions are compared by their free energies at that smearing. The PAW data and the cutoff, of 594 eV, are the defaults of the DFT code."]}, "run_times": {"this_property": ["r²SCAN single point (18 atoms, 4×4×4 k-mesh, spin-polarised): 36 s on 4 vCPUs (Intel Xeon).", "NumPy and SciPy, dipolar sum over the spin density: 18 s on 4 vCPUs (Intel Xeon).", "r²SCAN single point with force-theorem magnetic anisotropy, continued from the converged state (18 atoms, 4×4×4 k-mesh, 8×8×8 k-mesh for the non-self-consistent bands, spin-polarised): 4.6 min on 4 vCPUs (Intel Xeon).", "Together these used 22 vCPU-minutes."]}}